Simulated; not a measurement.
{"formula": "Pd5Pb3", "space_group": "C2/c", "property": "electric field gradients and quadrupole couplings", "method": {"name": "r²SCAN", "program": "our DFT code", "known_error": "In our tests on 74 crystals, 83 quadrupole couplings of various elements lay typically 10% from the measured ones, and within 25% four times in five, though small ones can be far off."}, "notes": ["The gradients are for atoms at rest. Vzz is the tensor's principal value of largest size. A coupling is the size of eQVzz/h, for the isotope's tabulated quadrupole moment Q (Stone, IAEA, INDC(NDS)-0833, 2021). A site's number counts its element's sites in the structure's order.", "Spin–orbit coupling is left out, which can move the gradients at and beside Pb. In our tests it moved some heavy elements' by next to nothing, and Bi's in Bi₂Se₃ by over half.", "We haven't compared a gradient at Pb1 and Pb2 with measurement, so the known error doesn't cover it."], "caution": "Some of these results are doubtful; see the notes after them.", "structure": {"cell": {"a": 12.382, "b": 7.746, "c": 7.385, "beta": 121.07}, "sites": [["Pd", "4c", 0.25, 0.25, 0], ["Pd", "8f", 0.0792, 0.2465, 0.1581], ["Pd", "8f", 0.1714, 0.0855, 0.5915], ["Pb", "4e", 0, 0.8897, 0.25], ["Pb", "8f", 0.1482, 0.436, 0.5379]], "relaxed_in": "r²SCAN", "starting_structure": "a calculated one from the Materials Project"}, "values": {"sites": {"Pd1": {"Vzz_1e21_V_per_m2": -5.54, "asymmetry": 0.77, "Vzz_axis": "at 72° to its shortest bond (to Pb)", "isotope": "105Pd", "quadrupole_coupling_size_MHz": 88.5, "highest_NQR_line_MHz": 24.3}, "Pd2": {"Vzz_1e21_V_per_m2": -4.56, "asymmetry": 0.45, "Vzz_axis": "at 50° to its shortest bond (to Pb)", "isotope": "105Pd", "quadrupole_coupling_size_MHz": 72.8, "highest_NQR_line_MHz": 21.1}, "Pd3": {"Vzz_1e21_V_per_m2": 1.67, "asymmetry": 0.66, "Vzz_axis": "at 68° to its shortest bond (to Pb)", "isotope": "105Pd", "quadrupole_coupling_size_MHz": 26.7, "highest_NQR_line_MHz": 7.47}, "Pb1": {"Vzz_1e21_V_per_m2": -27.9, "asymmetry": 0.63}, "Pb2": {"Vzz_1e21_V_per_m2": -37.0, "asymmetry": 0.24}}}, "ground_state": {"method": "r²SCAN", "program": "our DFT code", "energy_above_hull_meV_per_atom": 10, "magnetic_order": "none"}, "notes_on_the_results": {"notes": ["By Löwdin's projections, Pd1's d orbitals hold 9.41 electrons, and dxy + dx²−y² − (dxz + dyz)/2 − dz² is −0.03, with z along the axis of Vzz; Pd2's d orbitals hold 9.41 electrons, and dxy + dx²−y² − (dxz + dyz)/2 − dz² is 0.00, with z along the axis of Vzz; Pd3's d orbitals hold 9.40 electrons, and dxy + dx²−y² − (dxz + dyz)/2 − dz² is −0.04, with z along the axis of Vzz. These counts move charge from anions to cations, so they compare only between sites with like neighbours, and to about 0.03 electron. A positive imbalance makes Vzz more positive, but uneven p orbitals, which aren't counted, often outweigh it.", "The gradient at Pd1, Pd2 and Pd3 is what is left of large parts that cancel. In our repeats of gradients over 0.3 × 10²¹ V/m² that passed our other checks, our DFT code's and VASP's sizes differed by over a quarter at 3 of 36 sites of Pd and 12 of 55 of Pt.", "At Pb1 and Pb2, a coarser mesh of k-points may change the gradient by up to a quarter, or by 0.04 × 10²¹ V/m² where it is small.", "The remaining notes are on the crystal's structure and ground state.", "The crystal's relaxation began in space group C2 with 16 atoms in the primitive cell, and ended within 0.03 Å of the higher symmetry of space group C2/c."]}, "run_times": {"this_property": ["Our DFT code, r²SCAN single point with electric field gradients, 2 runs (16 atoms): 47 s (336 k-points) and 73 s (648 k-points) on 16 vCPUs (AMD EPYC).", "Our DFT code, r²SCAN single point (16 atoms, 336 k-points): 54 s on 16 vCPUs (AMD EPYC).", "Together these used 46 vCPU-minutes."]}}